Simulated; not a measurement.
{"formula": "ZnTe", "space_group": "F-43m", "property": "the elastic constants, and the bulk, shear and Young's moduli", "method": {"name": "small strains, starting from the crystal as relaxed in r²SCAN", "program": "our DFT code", "run_in": "r²SCAN", "as_run": ["Our DFT code strained the relaxed crystal, in r²SCAN."], "in_general": "The cell is strained slightly along each independent direction, its atoms are relaxed, and the elastic constants are read from the stresses, in the ground state's own method and magnetic order. The moduli are Hill's means for a dense polycrystal at 0 K. They say how a perfect crystal gives at first, and nothing of when it yields or breaks. Our DFT code, VASP or ABINIT gives the forces and stresses, and our own scripts fit the constants to them. Outside our DFT code they also relax the atoms, and they correct VASP's stress for its cutoff."}, "notes": ["Our DFT code strained the relaxed crystal, in r²SCAN."], "structure": {"cell": {"a": 6.116}, "sites": [["Zn", "4a", 0, 0, 0], ["Te", "4c", 0.25, 0.25, 0.25]], "relaxed_in": "r²SCAN", "starting_structure": "a measured one from the Crystallography Open Database"}, "values": {"bulk_modulus_in_GPa": 50, "shear_modulus_in_GPa": 25, "Young's_modulus_in_GPa": 65}, "notes_on_the_results": {"notes": ["Elastic constants in GPa (atoms relaxed under strains of about 1%): C₁₁ = 71.4, C₁₂ = 38.6, C₄₄ = 33.7.", "A polycrystal, by Hill's mean: bulk modulus 49.5 GPa, shear modulus 25.2 GPa, Young's modulus 64.7 GPa, Poisson's ratio 0.28."]}, "run_times": {"this_calculation": ["Our DFT code, r²SCAN relaxation in a fixed cell for the elastic constants, 2 runs (2 atoms, 7×7×7 k-mesh, 3 steps): 10 s each on 4 vCPUs (Intel Xeon)."]}}